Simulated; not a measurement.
{"formula": "HgTe", "space_group": "F-43m", "property": "the optical frequencies, with the atoms that move in each", "method": {"name": "lattice dynamics at Γ, starting from the crystal as relaxed in LDA", "program": "our DFT code", "run_in": "LDA", "as_run": ["Our DFT code calculated the vibrations at Γ by perturbation theory in LDA, for the relaxed crystal."], "in_general": "The harmonic frequencies at the zone centre of the primitive cell are calculated in the ground state's own method and magnetic order, for a metal or an insulator. They leave out the longitudinal shift, anharmonicity and the rest of the zone, so they can't show that a crystal is stable. Against 15 or more crystals' measurements, r²SCAN's and HSE06's highest frequency was typically 2 or 3% off, more if soft. Our DFT code gives the force constants, or VASP the forces on displaced atoms, from which our own scripts take them. The scripts impose the crystal's symmetry and the acoustic sum rule, and find the modes."}, "notes": ["Our DFT code calculated the vibrations at Γ by perturbation theory in LDA, for the relaxed crystal."], "structure": {"cell": {"a": 6.434}, "sites": [["Hg", "4a", 0, 0, 0], ["Te", "4c", 0.25, 0.25, 0.25]], "relaxed_in": "LDA", "starting_structure": "a measured one from the Crystallography Open Database"}, "values": {"lowest_optical_vibration_at_Γ_in_cm⁻¹": 116, "highest_vibration_at_Γ_without_the_longitudinal_shift_in_cm⁻¹": 116}, "notes_on_the_results": {"notes": ["Optical vibrations at Γ in cm⁻¹: 116 (×3). Its kinetic energy is 61% Te and 39% Hg.", "Each element's frequency in cm⁻¹, if one of its atoms moved in every primitive cell, all in step, with the other atoms held, as a root mean square over sites and directions: Hg 72 and Te 90. The root mean square of all the frequencies at Γ, with the three acoustic ones as zero, is 82 cm⁻¹."]}, "run_times": {"this_calculation": ["Our DFT code, LDA DFPT Γ-point phonons with their ground state (2 atoms, 15×15×15 k-mesh): 32 s on 4 vCPUs (Intel Xeon)."]}}